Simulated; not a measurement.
{"material": "amorphous SiO₂/largely crystalline HfO₂ with an oxide layer of Sr, at 10.9×10¹⁴ cations/cm²", "family": "thinner and thicker dipole layers between amorphous silica and largely crystalline hafnia", "design": {"dopant": "Sr", "codopant": null, "share": 50, "cations": 12}, "added_cations_1e14_per_cm2": {"Sr": 10.88}, "method": "Learned potentials made this structure. NEP89 quenched the two films, and PET-MAD relaxed them, and then, with every mass set to 25 u, melted the middle of the stack at 5000 K, held it at 3200 K for 4.5 ps, cooled it to 1400 K in 9 ps and then to 100 K, and relaxed it. r²SCAN at 500 eV (PAW, Γ point, dipole correction) then relaxed it for up to 12 steps, towards 0.12 eV/Å. Atoms tagged 0 stayed where the potentials put them, and those tagged 2 moved as one body. The undoped stacks' and crystalline oxides' values were calculated beforehand in the DFT code, with the same PAW files. A threshold shift is the vacuum step of a blank, which is the same stack with a layer of HfO₂, less this stack's. The blank's layer has as many cations as this one. What HSE06 adds to the blank is taken from a blank with eight. No cell was tested for whether bonds still join the silica to the hafnia.", "check_against_measurements": "At this dose the method failed its check. With La, Al and Y, mean shifts from the blank were 0.37 V off, where predicting no shift gives 0.29, though the three came out in the measured order. From the stack with no layer, which wasn't the check's zero, they were 0.20 V off. The measured values were interpolated or scaled from other doses, and the other elements and quantities are unchecked at this one. Measured with Sr alone, in other stacks: the most negative of five caps of unknown dose (Kirsch et al., Applied Physics Letters, 2008), whose shifts were 0.25 to 0.6 V in size (Sivasubramani et al., VLSI Symposium 2007).", "limits": "There is no silicon channel, gate metal or fixed charge, and the layer was put at the interface by hand. The potentials have no explicit long-range electrostatics. PET-MAD's energies favour large dipoles more than r²SCAN's do, so it probably exaggerates differences between layers. The slab's free faces can set its gap. The melt's height is fixed by an assumed volume for each oxide, which the added thickness mostly repeats.", "note": "This is one small glass. Its step scatters from glass to glass by 0.6 to 1.2 V, depending on the layer, so only the mean of many is a prediction. A state's shares are as the DFT code divides it among the atoms, and another division would give other shares.", "zero_of_the_shifts": "The blank only adds HfO₂ to HfO₂, which should shift nothing, yet its vacuum step lies 0.41 ± 0.05 V from that of the stack with no layer, for an unknown cause. So the zero of these shifts is unsure by about that much, and those from the blank were mostly more negative than the measured ones.", "threshold_shift_of_all_cells_V": {"mean": -1.608, "standard_error": 0.092, "cells": 128, "mean_from_the_stack_with_no_layer": -1.198}, "r2SCAN": {"vacuum_step_hafnia_less_silica_eV": 0.685, "slab_gap_eV": 3.029, "highest_filled_state_shares": {"O": 0.91, "Si": 0.0, "Hf": 0.04, "Sr": 0.05}, "lowest_empty_state_shares": {"O": 0.62, "Si": 0.18, "Hf": 0.01, "Sr": 0.19}, "threshold_shift_V": -2.402, "largest_force_left_eV_per_angstrom": 0.291, "dopants": {"Sr": {"effective_coordination_number": 5.12, "oxygen_bond_angstrom": 2.509, "share_of_its_oxygens_on_Si": 0.6, "share_of_its_oxygens_on_Hf": 0.43}}, "Si_O_Si_bridges": 41, "oxygens_on_one_Si": 14, "O_O_bonds": 0}, "structure_from_the_learned_potentials": {"cell_angstrom": [10.5, 10.5, 30.0], "elements": "O O Si O O O O O O Si Si Si Si O O Si O Si O O O Si Si O O Si O O Si O O O O Si O Si Si O O Si O O O O O O O O Si O O O Si O O O O Si Si Si Si O Si Si O O O O O Si O O Hf O O Hf O Hf Hf O O O Hf Hf O O Hf O Hf O Hf O O O Hf O Hf O O O O O Hf O O O O O O O O O O O O O O O O Hf O O Hf Hf O O O Hf O O Hf Hf O O O Hf O O Hf Hf O Hf Hf Hf Sr Sr O O Sr O O Sr O Sr O O Sr Sr Sr Sr O O O O Sr O Sr Sr", "tags": "110010010100100011101110111010101001111001101001011001010110000100111010212121212121211122222212111112212222111211112111111211222211222212212122111111111111111111111111", "positions_angstrom": [[0.084, 3.656, 12.661], [4.476, 8.6, 9.754], [0.344, 5.976, 6.054], [9.718, 9.804, 5.243], [4.523, 5.446, 12.07], [4.152, 6.838, 7.741], [7.251, 0.693, 5.127], [9.622, 5.128, 10.665], [0.529, 8.757, 7.361], [8.339, 9.274, 10.507], [0.458, 9.596, 8.733], [3.5, 6.407, 6.314], [5.91, 6.232, 12.416], [6.832, 5.11, 6.604], [0.654, 3.058, 7.786], [5.507, 4.121, 6.472], [7.125, 10.1, 9.621], [0.442, 7.334, 13.548], [7.787, 5.66, 8.939], [6.113, 8.684, 7.747], [2.817, 2.17, 8.906], [4.221, 3.831, 12.023], [8.202, 6.016, 10.453], [4.323, 5.068, 5.857], [9.373, 7.324, 13.807], [1.594, 9.097, 11.515], [6.286, 6.185, 13.948], [5.189, 3.599, 7.98], [1.182, 2.088, 8.918], [5.562, 2.706, 5.6], [5.654, 7.796, 11.972], [8.28, 10.356, 7.33], [8.33, 10.038, 11.89], [6.818, 10.139, 8.013], [4.544, 0.043, 5.21], [1.401, 4.192, 13.518], [7.153, 1.3, 16.264], [5.105, 10.348, 11.874], [9.598, 9.385, 9.528], [5.759, 1.071, 5.764], [3.595, 9.379, 7.361], [0.72, 7.746, 11.908], [4.536, 3.26, 10.495], [9.48, 6.137, 6.984], [5.245, 2.934, 12.864], [8.721, 3.647, 7.334], [3.735, 7.748, 5.352], [1.571, 8.982, 9.806], [0.486, 8.895, 5.727], [0.434, 2.696, 10.259], [7.09, 5.505, 11.513], [1.92, 6.02, 6.532], [4.563, 8.34, 8.165], [2.916, 4.793, 9.107], [1.916, 9.595, 5.282], [1.389, 3.395, 14.873], [0.292, 7.362, 5.158], [4.62, 8.929, 11.35], [3.832, 3.52, 9.018], [8.717, 0.44, 5.859], [3.476, 9.358, 5.733], [0.119, 4.393, 5.575], [10.071, 3.192, 6.569], [9.867, 3.518, 11.203], [9.642, 1.796, 5.857], [0.574, 0.648, 8.357], [3.124, 8.591, 11.935], [2.673, 3.769, 12.524], [6.542, 10.488, 17.042], [8.234, 5.179, 7.471], [8.226, 7.627, 10.617], [5.866, 0.78, 7.36], [6.702, 5.842, 23.346], [9.907, 3.086, 20.172], [4.953, 6.956, 23.055], [6.736, 6.928, 19.505], [6.701, 4.469, 24.818], [4.943, 4.217, 20.665], [1.455, 3.179, 24.446], [3.434, 8.264, 16.82], [3.204, 4.47, 24.817], [6.625, 0.359, 21.17], [8.454, 8.429, 24.442], [3.247, 1.59, 19.659], [1.456, 9.684, 22.86], [7.562, 2.186, 17.606], [8.461, 4.345, 20.74], [1.624, 2.728, 19.124], [3.202, 5.842, 23.344], [3.203, 9.719, 24.818], [10.203, 0.596, 23.342], [10.203, 4.472, 24.819], [3.204, 2.029, 24.873], [6.704, 7.278, 24.871], [1.478, 9.324, 20.771], [1.455, 4.433, 22.863], [10.197, 6.894, 19.272], [10.199, 5.511, 21.198], [5.21, 8.237, 19.06], [3.249, 0.355, 21.269], [8.314, 5.463, 19.058], [8.452, 4.434, 22.864], [8.454, 3.178, 24.446], [10.164, 8.264, 20.989], [10.203, 2.03, 24.87], [3.202, 7.278, 24.869], [4.953, 1.707, 23.056], [10.203, 7.281, 24.87], [6.415, 7.177, 17.086], [10.318, 7.078, 17.289], [6.712, 8.292, 21.055], [8.452, 9.683, 22.858], [5.25, 5.455, 19.11], [8.491, 0.414, 19.36], [4.874, 2.763, 19.037], [1.673, 0.174, 19.212], [8.453, 6.958, 23.055], [3.183, 5.45, 21.096], [6.7, 5.587, 21.218], [6.62, 1.371, 19.323], [4.848, 0.247, 19.182], [6.893, 3.061, 20.458], [10.424, 1.322, 19.238], [6.703, 0.593, 23.346], [10.316, 0.313, 21.183], [3.25, 3.016, 21.044], [10.202, 9.722, 24.812], [1.454, 8.429, 24.442], [4.953, 9.68, 22.861], [1.455, 1.71, 23.056], [8.495, 9.421, 20.755], [1.456, 4.221, 20.628], [4.954, 4.431, 22.861], [6.704, 2.029, 24.872], [6.704, 9.72, 24.817], [4.954, 8.426, 24.445], [1.26, 8.153, 19.127], [8.453, 1.709, 23.055], [3.203, 0.593, 23.347], [5.337, 8.828, 17.062], [1.453, 6.958, 23.054], [4.925, 9.398, 20.772], [10.202, 5.844, 23.347], [4.954, 3.178, 24.444], [1.08, 9.187, 17.004], [0.056, 3.761, 17.014], [3.241, 8.336, 20.923], [1.141, 5.356, 19.036], [6.469, 1.63, 10.993], [1.29, 8.34, 14.465], [8.13, 0.873, 14.992], [7.442, 3.704, 13.967], [5.205, 9.24, 14.951], [6.368, 4.234, 17.31], [8.45, 4.388, 15.878], [8.406, 8.073, 19.156], [3.184, 6.806, 18.973], [8.488, 6.67, 16.02], [4.461, 0.955, 14.199], [3.556, 7.484, 14.569], [8.515, 2.763, 11.551], [1.159, 10.478, 12.104], [10.472, 1.25, 17.298], [1.291, 5.841, 13.603], [1.44, 6.31, 9.82], [5.992, 2.236, 15.546], [10.126, 1.083, 13.574], [7.305, 8.941, 13.808]]}, "structure_after_r2SCAN": {"cell_angstrom": [10.5, 10.5, 30.0], "elements": "O O Si O O O O O O Si Si Si Si O O Si O Si O O O Si Si O O Si O O Si O O O O Si O Si Si O O Si O O O O O O O O Si O O O Si O O O O Si Si Si Si O Si Si O O O O O Si O O Hf O O Hf O Hf Hf O O O Hf Hf O O Hf O Hf O Hf O O O Hf O Hf O O O O O Hf O O O O O O O O O O O O O O O O Hf O O Hf Hf O O O Hf O O Hf Hf O O O Hf O O Hf Hf O Hf Hf Hf Sr Sr O O Sr O O Sr O Sr O O Sr Sr Sr Sr O O O O Sr O Sr Sr", "tags": "110010010100100011101110111010101001111001101001011001010110000100111010212121212121211122222212111112212222111211112111111211222211222212212122111111111111111111111111", "positions_angstrom": [[-0.02, 3.493, 12.628], [4.51, 8.517, 9.753], [0.344, 5.976, 6.054], [9.718, 9.804, 5.243], [4.521, 5.296, 11.83], [4.152, 6.838, 7.741], [7.251, 0.693, 5.127], [9.695, 5.071, 10.666], [0.529, 8.757, 7.361], [8.334, 9.19, 10.479], [0.458, 9.596, 8.733], [3.5, 6.407, 6.314], [5.92, 6.028, 12.339], [6.832, 5.11, 6.604], [0.654, 3.058, 7.786], [5.507, 4.121, 6.472], [7.117, 10.045, 9.6], [0.5, 7.271, 13.484], [7.802, 5.609, 8.944], [6.113, 8.684, 7.747], [2.839, 2.108, 8.792], [4.192, 3.67, 11.92], [8.288, 5.94, 10.442], [4.323, 5.068, 5.857], [9.46, 7.308, 13.869], [1.668, 9.141, 11.564], [6.126, 5.798, 13.881], [5.189, 3.599, 7.98], [1.211, 2.067, 8.882], [5.562, 2.706, 5.6], [5.656, 7.618, 11.986], [8.28, 10.356, 7.33], [8.212, 9.933, 11.853], [6.818, 10.139, 8.013], [4.544, 0.043, 5.21], [1.346, 4.068, 13.344], [7.423, 0.874, 15.939], [5.033, 10.187, 11.872], [9.582, 9.368, 9.499], [5.759, 1.071, 5.764], [3.595, 9.379, 7.361], [0.65, 7.882, 11.922], [4.546, 3.059, 10.433], [9.48, 6.137, 6.984], [5.118, 2.792, 12.867], [8.721, 3.647, 7.334], [3.735, 7.748, 5.352], [1.578, 9.161, 9.878], [0.486, 8.895, 5.727], [0.522, 2.647, 10.25], [7.172, 5.407, 11.492], [1.92, 6.02, 6.532], [4.563, 8.34, 8.165], [2.948, 4.716, 9.099], [1.916, 9.595, 5.282], [1.504, 3.298, 14.712], [0.292, 7.362, 5.158], [4.634, 8.748, 11.358], [3.844, 3.439, 8.981], [8.717, 0.44, 5.859], [3.476, 9.358, 5.733], [0.119, 4.393, 5.575], [10.071, 3.192, 6.569], [9.861, 3.426, 11.108], [9.642, 1.796, 5.857], [0.574, 0.648, 8.357], [3.121, 8.303, 11.84], [2.583, 3.756, 12.255], [7.126, 9.841, 16.448], [8.234, 5.179, 7.471], [8.265, 7.549, 10.587], [5.866, 0.78, 7.36], [7.135, 5.19, 23.022], [10.081, 2.454, 19.502], [5.386, 6.303, 22.731], [7.133, 6.319, 19.257], [7.134, 3.817, 24.494], [5.379, 3.561, 20.37], [1.887, 2.526, 24.122], [3.708, 7.754, 16.72], [3.637, 3.817, 24.493], [7.038, -0.279, 20.813], [8.886, 7.776, 24.118], [3.652, 0.954, 19.319], [1.888, 9.031, 22.536], [7.85, 1.668, 17.315], [8.847, 3.697, 20.422], [1.994, 2.067, 18.93], [3.635, 5.19, 23.02], [3.635, 9.067, 24.494], [10.636, -0.057, 23.018], [10.636, 3.819, 24.495], [3.636, 1.376, 24.549], [7.136, 6.626, 24.547], [1.88, 8.712, 20.455], [1.887, 3.781, 22.538], [10.603, 6.224, 19.082], [10.616, 4.81, 20.867], [5.589, 7.572, 18.846], [3.715, -0.274, 20.899], [8.71, 4.848, 18.757], [8.884, 3.781, 22.539], [8.886, 2.526, 24.122], [10.55, 7.636, 20.728], [10.636, 1.378, 24.546], [3.635, 6.626, 24.545], [5.386, 1.055, 22.732], [10.636, 6.629, 24.546], [6.594, 6.835, 16.72], [10.724, 6.217, 17.069], [7.157, 7.666, 20.777], [8.884, 9.031, 22.534], [5.661, 4.829, 18.831], [8.895, -0.222, 18.96], [5.28, 2.115, 18.728], [2.083, -0.47, 18.834], [8.885, 6.306, 22.731], [3.61, 4.809, 20.786], [7.127, 4.953, 20.9], [7.049, 0.796, 19.038], [5.317, -0.438, 18.682], [7.251, 2.422, 20.237], [10.812, 0.705, 18.814], [7.135, -0.06, 23.022], [10.734, -0.282, 20.794], [3.707, 2.364, 20.729], [10.635, 9.069, 24.488], [1.887, 7.776, 24.118], [5.385, 9.028, 22.537], [1.887, 1.058, 22.731], [8.91, 8.81, 20.42], [1.971, 3.609, 20.371], [5.387, 3.779, 22.536], [7.137, 1.376, 24.548], [7.136, 9.067, 24.493], [5.386, 7.774, 24.12], [1.634, 7.478, 18.881], [8.886, 1.057, 22.73], [3.635, -0.06, 23.022], [5.57, 8.482, 16.929], [1.885, 6.306, 22.73], [5.332, 8.766, 20.466], [10.635, 5.191, 23.022], [5.387, 2.525, 24.12], [1.4, 8.521, 16.821], [0.151, 3.581, 16.966], [3.637, 7.724, 20.628], [1.597, 4.714, 18.788], [6.503, 1.426, 11.056], [1.517, 8.067, 14.426], [8.425, 0.78, 14.642], [7.585, 3.353, 13.727], [5.161, 9.025, 14.851], [6.574, 3.698, 16.957], [8.608, 4.036, 15.618], [8.824, 7.441, 18.822], [3.596, 6.184, 18.685], [8.727, 6.337, 15.956], [4.381, 0.656, 14.089], [3.824, 7.116, 14.477], [8.444, 2.76, 11.235], [1.551, 10.463, 12.407], [10.927, 0.67, 16.818], [1.241, 5.725, 13.264], [2.033, 6.058, 10.677], [6.136, 1.732, 15.357], [10.768, 0.965, 14.376], [7.462, 8.913, 13.893]]}, "run_times": ["melt and quench of 2 cells with the learned potential PET-MAD, 64 runs (168 atoms): 3,206 to 5,577 s each on 4 vCPUs (AMD EPYC, Intel Xeon).", "r²SCAN relaxation, 128 runs (168 atoms): 98 to 1,326 s each on 16 vCPUs (AMD EPYC, Intel Xeon).", "HSE06 single point, 4 runs (168 atoms): 426 to 1,154 s each on 16 vCPUs (AMD EPYC, Intel Xeon)."]}